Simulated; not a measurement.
{"formula": "InCr4S8", "space_group": "F-43m", "property": "magnetic ground state among collinear orders", "method": {"name": "r²SCAN", "program": "dft", "known_error": "On metals of V to Ni other than oxides and halides in our tests, it told rightly whether a magnet has a net moment or is an antiferromagnet in 82 of 96, made strong magnets' net moments 14% too large on average, and gave moments to 13 of 22 that have no magnetic order. Its competing phases and elements may have used one too. Put on one zero, their energies agreed within 0.13 meV per atom in nine of ten, but about one magnetic run in fifty ended in another state."}, "notes": ["The moments are spins alone, and a site's is that within a sphere whose radius is about 0.4 of its atom's shortest bond.", "A label such as S1 counts that element's sites, in the structure's order.", "The polarisation is averaged over about 0.1 eV.", "Without a U, r²SCAN can turn an insulating sulfide or selenide with moments into a metal, as r²SCAN did GaV₄S₈ in our tests, though most such metals had no gap in HSE06 either.", "r²SCAN can give a metal moments that are too large, or that the real one lacks, and can choose the wrong order."], "caution": "Some of these results are doubtful; see the notes after them.", "structure": {"cell": {"a": 10.071}, "sites": [["In", "4a", 0, 0, 0], ["Cr", "16e", 0.3827, 0.3827, 0.3827], ["S", "16e", 0.1397, 0.1397, 0.1397], ["S", "16e", 0.6165, 0.6165, 0.6165]], "relaxed_in": "r²SCAN", "starting_structure": "a calculated one, made by putting other elements into a structure from the Materials Project or the Crystallography Open Database and relaxing it with the learned potential PET-OMat"}, "values": {"magnetic_order": "ferromagnetic", "kind_of_order_is_decided_in_this_method": true, "net_moment_μB_per_formula_unit": 11.0, "magnetisation_T": 0.5, "site_moments_μB": {"Cr": 2.68, "S1": -0.09, "S2": -0.14}, "spin_polarisation_at_fermi_level_percent": 100, "whole_band_gap_of_the_insulating_spin_eV": 1.26, "list_of_orders": [{"order": "parallel spins", "energy_meV_per_magnetic_atom": 0}, {"order": "spins opposed in none of the Cr–Cr pairs at 3.34 Å, half at 3.78 Å and half at 6.17 Å", "energy_meV_per_magnetic_atom": 25}, {"order": "spins opposed in none of the Cr–Cr pairs at 3.34 Å, 2/3 at 3.78 Å and 2/3 at 6.17 Å", "energy_meV_per_magnetic_atom": 32}, {"order": "spins opposed in 2/3 of the Cr–Cr pairs at 3.34 Å, none at 3.78 Å and 2/3 at 6.17 Å", "energy_meV_per_magnetic_atom": 40}]}, "ground_state": {"method": "r²SCAN", "program": "dft", "energy_above_hull_meV_per_atom": 20}, "notes_on_the_results": {"notes": ["By their coarse meshes of k-points, the list's energies can be several meV off.", "This is the lowest state found from 15 collinear starts. The list's distances and energies, per Cr, are from rougher runs with fewer k-points, on the structure relaxed from parallel spins. With the two compared states relaxed and with the full k-points, the best other state lies 18.3 meV per Cr higher. The list leaves out further states, from +66 up.", "The ground state's Fermi level lies less than 0.1 eV below a gap of about 0.8 eV, with 1 hole between them for every 13 atoms. It is a half-metal, with its gap in the minority spin."]}}